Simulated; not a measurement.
{"formula": "BaBi2Mo4O16", "space_group": "C2/c", "property": "lattice thermal conductivity", "of": {"temperature_K": 300}, "method": {"name": "the phonons' Boltzmann equation with three-phonon, four-phonon and isotope scattering, and wave-like tunnelling between branches, on forces from r²SCAN", "program": "The DFT code, phono3py 4.13 and FourPhonon 1.3, with our own scripts for the force constants", "known_error": "In our test of r²SCAN near 300 K on 7 crystals with such strongly damped phonons, it was typically a factor of 1.4 from the measured value, and mostly too low."}, "notes": ["The crystal is taken as perfectly ordered, and any mixing of its elements on one kind of site, as in a solid solution, would usually lower the conductivity, and greatly if their masses differ widely.", "The conductivity is a mean over directions, for the perfect lattice as it is at 0 K, whether or not that survives to this temperature.", "The force constants were fitted to the forces in 70 randomly displaced supercells, with Born charges found by perturbation theory with r²SCAN.", "The strongest bonds set the cubic forces' share, which says little of a loosely held atom.", "The carriers' medians are weighted by the heat that each mode carries, and that of the free path needn't be the product of the other two. These medians follow whichever modes still carry the heat, so more scattering can raise them.", "Branches are counted from the lowest at each wavevector.", "The phonons' mesh has 90 wavevectors, and a listed mode's share of the heat is that of all its equivalent wavevectors together. The modes nearest Γ also stand for the longer waves that the mesh misses, so their shares, and those of the lowest frequencies, depend on the mesh.", "Tunnelling between branches is in the conductivity, and is left out of the shares of the heat and of the medians.", "An element's sites are numbered in the order in which the structure lists them.", "Wavevectors q are in the reciprocal axes of the conventional cell.", "The vibrations are calculated without spin–orbit coupling, which can shift them with such heavy atoms.", "The remaining notes are on the crystal's structure and ground state.", "With spin–orbit coupling a gap in r²SCAN is usually too narrow, so it needn't be nearer the real one than the gap without."], "caution": "Some of these results are doubtful; see the notes after them.", "structure": {"cell": {"a": 5.324, "b": 12.87, "c": 19.54, "beta": 91.58}, "sites": [["Ba", "4e", 0, 0.0291, 0.25], ["Bi", "8f", 0.0023, 0.1489, 0.4615], ["Mo", "8f", 0.003, 0.2609, 0.8483], ["Mo", "8f", 0.0185, 0.4415, 0.0915], ["O", "8f", 0.1173, 0.4178, 0.3317], ["O", "8f", 0.1197, 0.1419, 0.8232], ["O", "8f", 0.1501, 0.3279, 0.049], ["O", "8f", 0.1645, 0.246, 0.5715], ["O", "8f", 0.2082, 0.307, 0.713], ["O", "8f", 0.2366, 0.149, 0.1368], ["O", "8f", 0.2351, 0.4856, 0.4641], ["O", "8f", 0.2455, 0.4578, 0.6063]], "relaxed_in": "r²SCAN", "starting_structure": "a calculated one from the Materials Project"}, "values": {"conductivity_W_per_m_K": 1.1, "conductivity_by_axis_W_per_m_K": {"a": 1.3, "b": 1.2, "c": 0.88}, "isotopically_pure_conductivity_W_per_m_K": 1.1, "conductivity_in_100_nm_grains_W_per_m_K": 1.0, "conductivity_by_axis_within_one_100_nm_grain_W_per_m_K": {"a": 1.2, "b": 1.1, "c": 0.82}, "frequency_below_which_heat_is_carried_in_100_nm_grains_cm-1": {"50%": 41, "90%": 295}, "percent_of_heat_by_the_lowest_three_branches_in_100_nm_grains": 45, "lattice_thermal_diffusivity_mm2_per_s": 0.51, "isochoric_heat_capacity_MJ_per_m3_K": 2.18, "heat_carriers": {"median_free_path_nm": 8.1, "median_speed_km_per_s": 1.8, "median_lifetime_ps": 4.2, "percent_of_heat_capacity_that_carries_half_the_heat": 0.84}, "frequency_below_which_heat_is_carried_cm-1": {"50%": 37, "90%": 272}, "percent_of_heat_by_frequency_cm-1": {"0 to 50": 65, "50 to 100": 12, "100 to 150": 4, "150 to 200": 5, "200 to 250": 3, "250 to 300": 3, "300 to 350": 3, "350 to 400": 2, "over 400": 4}, "percent_of_heat_by_branch": {"1": 19, "2": 18, "3": 12, "4": 5, "5": 5, "6": 6, "7 to 138": 34}, "modes_that_carry_the_most_heat": [{"branch": 2, "at": "q = (0, 0, 1/3)", "equivalent_wavevectors": 2, "frequency_cm-1": 12, "speed_km_per_s": 2.0, "lifetime_ps": 36, "percent_of_heat": 3.4}, {"branch": 3, "at": "q = (0, 0, 1/3)", "equivalent_wavevectors": 2, "frequency_cm-1": 18, "speed_km_per_s": 3.0, "lifetime_ps": 16, "percent_of_heat": 3.2}, {"branch": 5, "at": "q = (0, 1/3, 1/3)", "equivalent_wavevectors": 4, "frequency_cm-1": 37, "speed_km_per_s": 3.4, "lifetime_ps": 3.9, "percent_of_heat": 3.0}, {"branch": 1, "at": "q = (1/5, 0, 0)", "equivalent_wavevectors": 2, "frequency_cm-1": 26, "speed_km_per_s": 2.3, "lifetime_ps": 8.2, "percent_of_heat": 2.8}, {"branch": 2, "at": "q = (0, 1/3, 1/3)", "equivalent_wavevectors": 4, "frequency_cm-1": 22, "speed_km_per_s": 2.1, "lifetime_ps": 9.4, "percent_of_heat": 2.8}, {"branch": 2, "at": "q = (0, 1/3, 0)", "equivalent_wavevectors": 2, "frequency_cm-1": 19, "speed_km_per_s": 2.1, "lifetime_ps": 16, "percent_of_heat": 2.8}, {"branch": 3, "at": "q = (0, 1/3, 0)", "equivalent_wavevectors": 2, "frequency_cm-1": 33, "speed_km_per_s": 3.7, "lifetime_ps": 5.0, "percent_of_heat": 2.7}, {"branch": 6, "at": "q = (1/5, 0, 0)", "equivalent_wavevectors": 2, "frequency_cm-1": 46, "speed_km_per_s": 3.1, "lifetime_ps": 4.3, "percent_of_heat": 2.6}], "heat_capacity_weighted_anharmonic_linewidth_percent_of_frequency": 4.4, "cubic_forces_at_classical_thermal_displacements_percent_of_harmonic": 14, "four_phonon_percent_of_heat_carrying_phonons_scattering": 10, "tunnelling_percent_of_conductivity": 46}, "ground_state": {"method": "r²SCAN", "program": "dft", "energy_above_hull_meV_per_atom": 0, "magnetic_order": "none"}, "notes_on_the_results": {"notes": ["The conductivity would be 6% higher without four-phonon scattering, and unchanged in the relaxation-time approximation.", "Our own correction for the longest sound waves, which phono3py's mesh samples poorly, gives 8% of the conductivity.", "The grains' walls are taken to scatter every phonon. The conductivity in grains includes 0.51 W/(m K) of tunnelling, which was calculated again with the walls' scattering added to the modes' widths. The values by axis within one grain include tunnelling.", "Tunnelling isn't calculated again for the mean values without four-phonon scattering and with one isotope of each element, but is held at 0.51 W/(m K).", "By the fitted force constants, the lowest optical mode at Γ is 27 cm⁻¹, moving the atoms mostly along a, with 47% of its kinetic energy on Bi, 32% on Mo (20% on Mo2 and 12% on Mo1) and 21% on O; and the lowest mode of the waves that double the cell, at q = (0, 0, 1/2), is 17 cm⁻¹, moving the atoms mostly along a, with 39% of its kinetic energy on Bi, 32% on Mo (16% on Mo2 and 16% on Mo1) and 21% on O. Under 40 cm⁻¹ the fit can be off by tens of cm⁻¹, and can hide a weak instability. A mode can be low because its atoms are heavy, so these shares needn't show which atom is held most loosely.", "At 300 K its phonons are strongly damped. Heat then also shifts their frequencies, which is left out, and can change the value by a third or more.", "A separate calculation of its harmonic spectrum, by frozen waves, found no imaginary mode at its own wavevectors.", "The remaining notes are on the crystal's structure and ground state.", "The ground state's band edges weren't searched for again with spin–orbit coupling, so its gap with that may be too wide.", "Without spin–orbit coupling, a wide gap in r²SCAN of an oxide of Bi is typically within about 10% of the measured edge of absorption."]}, "run_times": {"this_property": ["Drawing of randomly displaced supercells: 6 s on 4 vCPUs (Intel Xeon).", "r²SCAN single point, 74 runs: from 14 s (138 atoms, 2 k-points) to 2.7 min (230 atoms, 2 k-points) on 16 vCPUs, summing to 59 min.", "r²SCAN DFPT permittivity and Born charges with their ground state (46 atoms, 24 k-points, further k-points of its own for the field's response): 1.9 min on 16 vCPUs (Intel Xeon).", "phono3py and FourPhonon, phonon Boltzmann transport with three-phonon scattering and randomly sampled four-phonon processes, after a fit of force constants to given forces (46 atoms, 90 three-phonon q-points): 31 min on 16 vCPUs (AMD EPYC).", "Together these used 24 vCPU-hours."]}}